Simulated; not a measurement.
{"formula": "Rb3NdAc2Te6", "space_group": "C2/m", "property": "band gap", "method": {"name": "HSE06, without phonons or spin–orbit coupling", "program": "our DFT code", "known_error": "In our tests on six semiconductors with 4f electrons in the core, HSE06's gap was narrower than the measured one, mostly an edge of absorption, by 0.35 eV on average and by up to 0.6."}, "notes": ["Spin–orbit coupling, which is left out, may narrow this gap.", "In our tests on 257 tellurides, it took 0.2 eV off the gap in the median, and up to 0.6.", "HSE06's band edges were sought on its k-mesh, at points where the ground state's bands lie at or near their edges, and where its own levels pointed to a narrower gap. So a place that symmetry doesn't fix is usually taken from those bands, and is only rough.", "Real 4f levels can lie within the gap, and absorb light below it.", "The gap with spin–orbit coupling isn't calculated, since our PAW files with 4f electrons in the core are only scalar-relativistic.", "Coordinates of k are in the reciprocal axes of the conventional cell.", "The remaining notes are on the crystal's structure and ground state.", "Nd is calculated as trivalent, with its 4f electrons held in the core, so their moment and levels are left out. Its PAW file is pslibrary's, regenerated with an added f projector that was set by agreement with VASP."], "values": {"band_gap_eV": 2.34, "gap_type": "indirect", "valence_top_at": "Γ", "conduction_bottom_at": "zone-boundary point k = (0, 1, 0)", "least_direct_gap_eV": 2.68, "least_direct_gap_at": "near k = (0, 0.91, 0)", "band_gap_with_spin_orbit_eV": null}, "structure": {"cell": {"a": 8.261, "b": 14.31, "c": 8.882, "beta": 108.08}, "sites": [["Rb", "2a", 0, 0, 0], ["Rb", "4g", 0, 0.3307, 0], ["Nd", "2d", 0, 0.5, 0.5], ["Ac", "4h", 0, 0.1663, 0.5], ["Te", "4i", 0.2495, 0, 0.7144], ["Te", "8j", 0.2322, 0.3388, 0.7134]], "relaxed_in": "r²SCAN+rVV10", "starting_structure": "a calculated one from the Alexandria database"}, "ground_state": {"method": "r²SCAN+rVV10", "program": "our DFT code", "energy_above_hull_meV_per_atom": 4, "band_gap_eV": 1.97, "magnetic_order_without_4f_moments": "none"}, "run_times": {"this_property": ["Our DFT code, HSE06 single point with band energies (12 atoms, 18 k-points, bands at 6 k-points): 5.8 min on 32 vCPUs (Intel Xeon)."]}}